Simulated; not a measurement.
{"formula": "TlGa3Cl8", "space_group": "C2/m", "property": "refractive index and optical absorption", "method": {"name": "r²SCAN+rVV10 by independent particles, moved to HSE06's gap, without excitons, local fields, phonons or spin–orbit coupling", "program": "dft", "known_error": "In our tests on 54 crystals with direct gaps over 1.2 eV, it missed the refractive index measured below the gap by 3% on average, while Abbe numbers were about a quarter too high, and absorption near the edge was often only half the measured."}, "notes": ["If p, d or f levels of Tl form a band edge, spin–orbit coupling mixes them, which can brighten a weak or forbidden transition, though not one that parity forbids, and can shrink the spread between polarisations.", "The onsets rest on HSE06's gap, which is too narrow in such halides, and leave out excitons, which lower a real edge and so take back part of that error. In our tests on five, that gap lay from 1.5 eV under the measured edge of absorption to 0.3 above it.", "In our tests on five halides of Tl or Pb, HSE06's gap with the coupling was 0.4 to 1.0 eV narrower than the measured one.", "Coordinates of k are in the reciprocal axes of the conventional cell.", "The remaining notes are on the crystal's structure and ground state.", "Without spin–orbit coupling, the gap in r²SCAN+rVV10 of a halide of Tl or Pb is typically about 10% too narrow.", "With spin–orbit coupling a gap in r²SCAN+rVV10 is usually too narrow, so it needn't be nearer the real one than the gap without."], "caution": "Some of these results are doubtful; see the notes after them.", "values": {"refractive_index_at_long_wavelengths": 1.8, "electronic_permittivity": 3.24, "refractive_index_at_589_nm": 1.84, "refractive_index_at_589_nm_by_polarisation": {"along b": 1.82, "at 3° from a": 1.83, "nearly perpendicular to the ab plane": 1.86}, "birefringence_at_long_wavelengths": 0.042, "birefringence_at_589_nm": 0.045, "abbe_number": 29, "onset_of_direct_absorption_at_1_per_μm_eV": 4.9, "onset_above_band_gap_eV": 0.09, "onset_of_direct_absorption_at_10_per_μm_eV": 5.39, "direct_absorption_at_589_nm_per_μm": 0, "efficiency_of_an_ideal_solar_cell_0.5_μm_thick_by_direct_absorption_percent": 0.0}, "structure": {"cell": {"a": 9.829, "b": 7.1, "c": 10.033, "beta": 92.61}, "sites": [["Tl", "2a", 0, 0, 0], ["Ga", "2c", 0, 0, 0.5], ["Ga", "4i", 0.4312, 0, 0.7421], ["Cl", "4i", 0.3097, 0, 0.5554], ["Cl", "4i", 0.3251, 0, 0.9283], ["Cl", "8j", 0.0625, 0.2502, 0.7426]], "relaxed_in": "r²SCAN+rVV10", "starting_structure": "a calculated one from the Alexandria database"}, "ground_state": {"method": "r²SCAN+rVV10", "program": "dft", "energy_above_hull_meV_per_atom": 44, "magnetic_order": "none"}, "notes_on_the_results": {"notes": ["Every transition is moved up by 0.74 eV, which makes the least direct gap 4.85 eV, as in HSE06. The band gap in HSE06 is 4.81 eV, and without phonons nothing is absorbed between the two.", "The transition across r²SCAN+rVV10's least direct gap, at a point near k = (0.23, 0, 0.02), is weak: its Kane energy 2|p|²/m is 0.19 eV, as a mean over polarisations. The first transition at that point whose mean Kane energy is 1 eV or more lies 0.68 eV higher.", "Some polarisation reaches 1 per μm at 4.86 eV, and at 5.09 eV all of them do, a spread of 0.24 eV. The first polarisation lies nearly perpendicular to the bc plane and the last along b, 90° apart.", "Up to 12 eV, the mean ε₂, smoothed by 0.1 eV, has peaks of 5.3 at 6.9 eV, 4.2 at 7.7 eV and 3.6 at 9.3 eV.", "Spin–orbit coupling, which is left out, narrows the least direct gap by 0.13 eV, and may move the onsets by as much.", "The remaining notes are on the crystal's structure and ground state.", "The crystal's relaxation moved far from the starting structure."]}, "run_times": {"this_property": ["HSE06 single point with band energies (12 atoms, 18 k-points, bands at 7 k-points): 13 s on 16 vCPUs (AMD EPYC).", "r²SCAN+rVV10 single point with independent-particle optics (12 atoms, 50 k-points, 116 bands, k·p interpolation between the k-points): 1.7 min on 4 vCPUs (Intel Xeon).", "r²SCAN+rVV10 single point with independent-particle optics (12 atoms, 50 k-points, 1 k-point for the optics, 31 empty bands): 54 s on 4 vCPUs (Intel Xeon).", "Together these used 14 vCPU-minutes."]}}